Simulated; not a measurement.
{"formula": "K3NaTc2O8", "space_group": "C2/m", "property": "orbital make-up of the electronic states", "method": {"name": "r²SCAN, with Löwdin's projections of the states", "program": "our DFT code", "known_error": "In our tests on 61 crystals, our DFT code and VASP agreed within 0.05 eV on a centre and 1 point on a share nine times in ten, but another choice of orbitals often changes a share by 10 to 60% of itself, and typically moves a centre by 0.1 eV, or by 0.3 for an early metal's d and 0.7 for a metal's p."}, "notes": ["Our DFT code projects the states on free atoms' orbitals, made orthogonal by Löwdin's method, and our own script averages over energy, so counts and shares are approximate.", "A shell's centre is the mean energy of the middle 80% of its filled states, over all its element's atoms, and its marks are the means around their 10% and 90% points. Its count includes its share of the bonds, so a formally empty shell has one too.", "What a shell has below the lowest energy that is counted, as in the 2s bands of N, O and F, is left out, so its count can be short.", "Energies are from the valence-band top, and states are counted down to −12 eV, or −17 for K 3p. A shell may have gaps between its marks, so its centre is a mean and needn't be a level. Weight in a distant band can pull a mark far out, and the centre too.", "The shares of the highest filled and the lowest empty state are means over any states that are degenerate with them. Those within 0.3 eV can differ, since a flatter band nearby can outweigh that state.", "The rest of the states lies in shells that aren't named, such as most elements' outer s, or in no orbital, as between the atoms. Most metals' empty p shells aren't projected on, so their neighbours' counts and shares take in part of that weight.", "The remaining notes are on the crystal's structure and ground state.", "r²SCAN can choose the wrong magnetic order, or give one to a crystal that really has none."], "caution": "The crystal's structure or ground state is in some doubt; see the notes after the results.", "values": {"filled_shells": {"K 3p": {"electrons_per_atom": 6.0, "centre_eV": -14.41, "lower_mark_eV": -14.5, "upper_mark_eV": -14.3}, "Tc 4d": {"electrons_per_atom": 4.5, "centre_eV": -6.76, "lower_mark_eV": -7.3, "upper_mark_eV": -2.7}, "O 2p": {"electrons_per_atom": 4.8, "centre_eV": -4.9, "lower_mark_eV": -7.1, "upper_mark_eV": -3.6}}, "shares_within_0.3_eV_of_the_valence_band_top_percent": {"Tc 4d": 49, "O 2p": 47, "the rest": 4}, "shares_within_0.3_eV_of_the_conduction_band_bottom_percent": {"Tc 4d": 50, "O 2p": 45, "the rest": 5}, "shares_of_the_highest_filled_state_percent": {"O 2p": 50, "Tc 4d": 48, "the rest": 2}, "shares_of_the_lowest_empty_state_percent": {"Tc 4d": 51, "O 2p": 41, "the rest": 7}}, "structure": {"cell": {"a": 10.298, "b": 5.955, "c": 7.616, "beta": 90.1}, "sites": [["K", "2a", 0, 0, 0], ["K", "4i", 0.3331, 0, 0.3519], ["Na", "2c", 0, 0, 0.5], ["Tc", "4i", 0.3341, 0, 0.7902], ["O", "4i", 0.1753, 0, 0.698], ["O", "4i", 0.319, 0, 0.0184], ["O", "8j", 0.0838, 0.2656, 0.3001]], "relaxed_in": "r²SCAN", "starting_structure": "a calculated one from the Alexandria database"}, "ground_state": {"method": "r²SCAN", "program": "our DFT code", "energy_above_hull_meV_per_atom": 12, "magnetic_order": "antiferromagnetic", "kind_of_order_is_decided_in_this_method": false}, "notes_on_the_results": {"notes": ["The highest energy at which K 3p holds most of the states is −14.20 eV, and the next band begins 6.70 eV above that.", "The remaining notes are on the crystal's structure and ground state.", "The crystal's relaxation began in space group P-3m1 with 14 atoms in the primitive cell, and didn't keep that symmetry.", "The magnetic order is undecided, since the lowest states are too close to rank with confidence.", "Without a U, the gap in r²SCAN of a compound with moments on an open d shell can be several times too narrow."]}, "run_times": {"this_property": ["Our DFT code, r²SCAN single point with density of states (28 atoms, 108 k-points, 484-point k-mesh for the density of states, spin-polarised): 79 s on 16 vCPUs (AMD EPYC)."]}}